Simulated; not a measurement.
{"formula": "NbNi3Ga2", "space_group": "P4/mmm", "property": "Bader charges", "method": {"name": "r²SCAN, with Bader's analysis of the density", "program": "our DFT code", "known_error": "In our tests on over 100 crystals, our DFT code's and VASP's mean charges of an element differed by 0.01 e in the median, and by about 0.3 e at most, in perchlorates, where our DFT code's match a calculation with all the electrons."}, "notes": ["Sites are numbered by element in the order of the structure's list, and are given only where an element's atoms differ by 0.05 e or more.", "A Bader charge is not an oxidation state: in a salt it's usually smaller, and in an alloy it also counts how the atoms share the space.", "Our own script averages the atoms' charges, and gives any maximum of the density on a bond between two like atoms of a non-metal or metalloid to those atoms.", "Electrons between the atoms, as in an electride, count as an atom's unless the density has a maximum there."], "values": {"mean_charges_e": {"Nb": 0.88, "Ni": -0.5, "Ga": 0.32}, "charges_of_unlike_sites_e": {"Ni1": -0.34, "Ni2": -0.58}, "mean_basin_volumes_Å3": {"Nb": 14.4, "Ni": 12.6, "Ga": 11.7}}, "structure": {"cell": {"a": 2.836, "c": 9.407}, "sites": [["Nb", "1a", 0, 0, 0], ["Ni", "1d", 0.5, 0.5, 0.5], ["Ni", "2h", 0.5, 0.5, 0.1951], ["Ga", "2g", 0, 0, 0.3426]], "relaxed_in": "r²SCAN", "starting_structure": "a calculated one from the Alexandria database"}, "ground_state": {"method": "r²SCAN", "program": "our DFT code", "energy_above_hull_meV_per_atom": 80, "magnetic_order": "none"}, "run_times": {"this_property": ["Our DFT code, r²SCAN single point with Bader charges (6 atoms, 1,176 k-points): 20 s on 4 vCPUs (AMD EPYC)."]}}